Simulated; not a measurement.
{"formula": "Cu(SO2)2(PF6)2", "space_group": "Fdd2", "property": "electric field gradients and quadrupole couplings", "method": {"name": "r²SCAN", "program": "dft", "known_error": "In our tests on 74 crystals, none a known magnet or with a U, 83 quadrupole couplings lay typically 10% from the measured ones, but small ones can be far off, and in four salts with nearly degenerate d orbitals Fe's Mössbauer splittings were mostly 1.6 to 3 times too large."}, "notes": ["The gradients are for atoms at rest. Vzz is the tensor's principal value of largest size. A coupling is the size of eQVzz/h, for the isotope's tabulated quadrupole moment Q (Stone, IAEA, INDC(NDS)-0833, 2021). A site's number counts its element's sites in the structure's order.", "The gradients are those of the magnetic state, whose order, uneven filling of the orbitals or slight distortion can give a site a gradient or an asymmetry that the structure's symmetry forbids. Where it makes a site's atoms differ, the largest is given. An NQR line leaves out the hyperfine field of that order, which would split it.", "The remaining notes are on the crystal's structure and ground state.", "r²SCAN binds monovalent Cu in oxides too weakly against divalent Cu and the metal, by about 0.1 eV for each Cu atom in our test against measurement. So it makes Cu₂O unstable against CuO and Cu, though the real one is stable.", "r²SCAN can choose the wrong magnetic order, or give one to a crystal that really has none."], "caution": "Some of these results are doubtful; see the notes after them.", "structure": {"cell": {"a": 14.464, "b": 17.765, "c": 8.763}, "sites": [["Cu", "8a", 0, 0, -0.0395], ["P", "16b", 0.0979, 0.1959, 0.9108], ["S", "16b", 0.0979, 0.1608, 0.4186], ["O", "16b", 0.0682, 0.1086, 0.3052], ["O", "16b", 0.0811, 0.4653, 0.6235], ["F", "16b", 0.0187, 0.2078, 0.0366], ["F", "16b", 0.0246, 0.1918, 0.7772], ["F", "16b", 0.0676, 0.4326, 0.0489], ["F", "16b", 0.0731, 0.4481, 0.3085], ["F", "16b", 0.1089, 0.2853, 0.8951], ["F", "16b", 0.0921, 0.1055, 0.9416]], "relaxed_in": "r²SCAN", "starting_structure": "a calculated one from the Open Quantum Materials Database"}, "values": {"sites": {"Cu": {"Vzz_1e21_V_per_m2": -21.1, "asymmetry": 0.02, "Vzz_axis": "at 84° to its shortest bond (to F)", "isotope": "63Cu", "quadrupole_coupling_size_MHz": 112, "highest_NQR_line_MHz": 56.2}, "P": {"Vzz_1e21_V_per_m2": 2.31, "asymmetry": 0.88}, "S": {"Vzz_1e21_V_per_m2": -17.4, "asymmetry": 0.47, "isotope": "33S", "quadrupole_coupling_size_MHz": 29.2, "highest_NQR_line_MHz": 15.1}, "O1": {"Vzz_1e21_V_per_m2": -12.0, "asymmetry": 0.34, "isotope": "17O", "quadrupole_coupling_size_MHz": 7.45, "highest_NQR_line_MHz": 2.19}, "O2": {"Vzz_1e21_V_per_m2": -10.2, "asymmetry": 0.56, "isotope": "17O", "quadrupole_coupling_size_MHz": 6.33, "highest_NQR_line_MHz": 1.8}, "F1": {"Vzz_1e21_V_per_m2": 19.5, "asymmetry": 0.06}, "F2": {"Vzz_1e21_V_per_m2": 19.0, "asymmetry": 0.04}, "F3": {"Vzz_1e21_V_per_m2": 20.0, "asymmetry": 0.06}, "F4": {"Vzz_1e21_V_per_m2": 21.3, "asymmetry": 0.14}, "F5": {"Vzz_1e21_V_per_m2": 19.4, "asymmetry": 0.07}, "F6": {"Vzz_1e21_V_per_m2": 20.5, "asymmetry": 0.08}}}, "ground_state": {"method": "r²SCAN", "program": "dft", "energy_above_hull_meV_per_atom": 34, "magnetic_order": "ferromagnetic", "kind_of_order_is_decided_in_this_method": false}, "notes_on_the_results": {"notes": ["Among the atoms of Cu, Vzz lies along 2 different directions.", "By Löwdin's projections, Cu's d orbitals hold 9.19 electrons, and dxy + dx²−y² − (dxz + dyz)/2 − dz² is −0.71, with z along the axis of Vzz. These counts move charge from anions to cations, so they compare only between sites with like neighbours, and to about 0.03 electron. A positive imbalance makes Vzz more positive, but uneven p orbitals, which aren't counted, often outweigh it.", "Where the asymmetry is near 1, Vzz's sign and axis say little.", "The remaining notes are on the crystal's structure and ground state.", "The crystal's relaxation moved far from the starting structure.", "The magnetic order is undecided, since the lowest states are too close to rank with confidence.", "Without a U, the gap in r²SCAN of a compound with moments on an open d shell can be several times too narrow."]}, "run_times": {"this_property": ["r²SCAN single point with electric field gradients (42 atoms, 128 k-points, spin-polarised): 2.0 min on 16 vCPUs (AMD EPYC).", "r²SCAN single point (42 atoms, 128 k-points, spin-polarised): 2.7 min on 16 vCPUs (AMD EPYC).", "Together these used 74 vCPU-minutes."]}}